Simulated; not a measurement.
{"formula": "Mg2SiO4", "space_group": "Pnma", "property": "the elastic constants, and the bulk, shear and Young's moduli", "method": {"name": "small strains, starting from the crystal as relaxed in revPBE", "program": "our DFT code", "run_in": "revPBE", "as_run": ["Our DFT code strained the relaxed crystal, in revPBE."], "in_general": "The cell is strained slightly along each independent direction, its atoms are relaxed, and the elastic constants are read from the stresses, in the ground state's own method and magnetic order. The moduli are Hill's means for a dense polycrystal at 0 K. They say how a perfect crystal gives at first, and nothing of when it yields or breaks. Our DFT code, VASP or ABINIT gives the forces and stresses, and our own scripts fit the constants to them. Outside our DFT code they also relax the atoms, and they correct VASP's stress for its cutoff."}, "notes": ["Our DFT code strained the relaxed crystal, in revPBE."], "values": {"bulk_modulus_in_GPa": 110, "shear_modulus_in_GPa": 69, "Young's_modulus_in_GPa": 171}, "structure": {"cell": {"a": 10.43, "b": 6.101, "c": 4.831}, "sites": [["Mg", "4a", 0, 0, 0], ["Mg", "4c", 0.2221, 0.25, 0.4926], ["Si", "4c", 0.4066, 0.25, 0.9251], ["O", "4c", 0.0524, 0.25, 0.7226], ["O", "4c", 0.4086, 0.25, 0.2642], ["O", "8d", 0.1624, 0.5341, 0.2777]], "relaxed_in": "revPBE", "starting_structure": "a measured one from the Crystallography Open Database"}, "notes_on_the_results": {"notes": ["Elastic constants in GPa (atoms relaxed under strains of about 1%, x along a and y in the plane of a and b): C₁₁ = 172, C₁₂ = 62.4, C₁₃ = 54.2, C₂₂ = 203, C₂₃ = 57.3, C₃₃ = 283, C₄₄ = 69.4, C₅₅ = 66.2, C₆₆ = 54.7.", "A polycrystal, by Hill's mean: bulk modulus 110 GPa, shear modulus 68.9 GPa, Young's modulus 171 GPa, Poisson's ratio 0.24."]}, "run_times": {"this_calculation": ["Our DFT code, revPBE relaxation in a fixed cell for the elastic constants, 7 runs (28 atoms, 72 k-points): from 11 s (3 steps) to 24 s (7 steps) on 16 vCPUs (AMD EPYC), summing to 2.0 min."]}}